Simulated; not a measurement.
{"formula": "CuCdNp2O8", "space_group": "Cmmm", "property": "effective masses", "method": {"name": "r²SCAN without spin–orbit coupling or phonons, as the bare bands' conductivity masses, averaged over each edge's carriers at 300 K", "program": "The DFT code and BoltzTraP2 26.3.1"}, "notes": ["A carrier's mass is the harmonic mean over directions.", "The distance to the next band is the least at one k-point, among the states within 0.1 eV of the edge.", "The moments are held in their order, which a real crystal may have lost at 300 K. Another order, even of nearly the same energy, can halve or double a heavy mass.", "Values are capped at 50 mₑ. A heavier mass is only rough, and the interpolation's noise can make it far too light.", "In reality an actinide's 5f bands are much changed by spin–orbit coupling and by correlation, which are left out, so the figures for any edge that is made of them are only a rough guide.", "The remaining notes are on the crystal's structure and ground state.", "A partly filled 5f shell has several states in r²SCAN, and a calculation can end in one that is up to 0.1 eV per atom above the lowest, with another gap and another ranking of the magnetic orders.", "The ground state's moments on neptunium are the spins alone, without the orbital moments that spin–orbit coupling brings. The real moments on neptunium, and their order, may be quite different, or they may vanish.", "r²SCAN puts the filled 5f levels of neptunium too high and the empty ones too low, so the real gap may be much wider than r²SCAN's, as it was by 1.5 to 2 eV in our tests of three dioxides.", "r²SCAN can choose the wrong magnetic order, or give one to a crystal that really has none."], "caution": "Some of these results are doubtful; see the notes after them.", "values": {"electron_mass_mₑ": 2.8, "electron_masses_by_direction_mₑ": {"along b": 1.7, "along a": 2.1, "along c": "over 50"}, "electron_density_of_states_mass_mₑ": 3.0, "effective_density_of_conduction_states_at_300_K_per_cm3": 1.3e+20, "distance_to_the_next_conduction_band_of_its_spin_eV": 0.47, "hole_mass_mₑ": 45, "hole_masses_by_direction_mₑ": {"along b": 18, "along a": "over 50", "along c": "over 50"}, "hole_density_of_states_mass_mₑ": 29, "effective_density_of_valence_states_at_300_K_per_cm3": 4e+21, "distance_to_the_next_valence_band_of_its_spin_eV": 0.01}, "structure": {"cell": {"a": 6.665, "b": 6.665, "c": 7.024}, "sites": [["Cu", "2a", 0, 0, 0], ["Cd", "2d", 0, 0, 0.5], ["Np", "4l", 0, 0.5, 0.2458], ["O", "4i", 0, 0.2955, 0], ["O", "4j", 0, 0.3167, 0.5], ["O", "8o", 0.2152, 0, 0.2376]], "relaxed_in": "r²SCAN", "starting_structure": "a calculated one from the Alexandria database"}, "ground_state": {"method": "r²SCAN", "program": "dft", "energy_above_hull_meV_per_atom": 44, "magnetic_order": "antiferromagnetic", "kind_of_order_is_decided_in_this_method": false}, "notes_on_the_results": {"notes": ["Electrons: 1.66 mₑ along b, 2.10 along a and 10000 along c, with a harmonic mean of 2.78. Their density-of-states mass, with all bands and valleys, is 3.02 mₑ. At the edge's own wavevector, the next band of its spin lies 0.55 eV higher. Among the states within 0.1 eV of the edge, that vertical distance falls to about 0.47 eV.", "Holes: 18.4 mₑ along b, 93 along a and 480 along c, with a harmonic mean of 44.6. Their density-of-states mass, with all bands and valleys, is 29.3 mₑ. At the edge's own wavevector, the next band of its spin lies 0.02 eV lower. Among the states within 0.1 eV of the edge, that vertical distance falls to about 0.01 eV.", "The gap of these bands, 0.68 eV, is well under HSE06's, 2.97, so their edges may be other states than the real ones, or have other shapes.", "The magnetic cell is twice as large as the crystal's primitive cell. That folds the bands, so the next band can be the same one, brought from another wavevector.", "The remaining notes are on the crystal's structure and ground state.", "The magnetic order is undecided, since the lowest states are too close to rank with confidence."], "on_the_method": {"known_error": "We have no test on magnets or on bands as narrow as its holes', whose masses depend strongly on the functional, and whose real carriers often hop as small polarons."}}, "run_times": {"this_property": ["r²SCAN single point with band energies, 6 runs (24 atoms, 128 k-points, spin-polarised): from 40 s (bands at 1 k-point) to 3.8 min (bands at 320 k-points) on 16 vCPUs (Intel Xeon), summing to 11 min.", "BoltzTraP2, band interpolation and Boltzmann transport (24 atoms, 12 bands, 126 irreducible k-points): 7 s on 4 vCPUs (AMD EPYC).", "Together these used 3.0 vCPU-hours."]}}